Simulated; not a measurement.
{"formula": "MnInAlTe4", "space_group": "I-4", "property": "effective masses", "method": {"name": "r²SCAN+rVV10 without spin–orbit coupling or phonons, as the bare bands' conductivity masses, averaged over each edge's carriers at 300 K", "program": "The DFT code and BoltzTraP2 26.3.1", "known_error": "We have no test on magnets, whose masses depend strongly on the functional."}, "notes": ["A carrier's mass is the harmonic mean over directions.", "The distance to the next band is the least at one k-point, among the states within 0.1 eV of the edge.", "The masses are averaged over magnetic domains.", "Spin–orbit coupling on its heavy atoms can change the masses markedly.", "The moments are held in their order, which a real crystal may have lost at 300 K. Another order, even of nearly the same energy, can halve or double a heavy mass.", "The remaining notes are on the crystal's structure and ground state.", "Without a U, the gap in r²SCAN+rVV10 of a compound with moments on an open d shell can be several times too narrow.", "With spin–orbit coupling a gap in r²SCAN+rVV10 is usually too narrow, so it needn't be nearer the real one than the gap without.", "r²SCAN+rVV10 can choose the wrong magnetic order, or give one to a crystal that really has none."], "structure": {"cell": {"a": 6.228, "c": 11.97}, "sites": [["Mn", "2a", 0, 0, 0], ["In", "2b", 0, 0, 0.5], ["Al", "2c", 0, 0.5, 0.25], ["Te", "8g", 0.2363, 0.2533, 0.8603]], "relaxed_in": "r²SCAN+rVV10", "starting_structure": "a calculated one, made by putting other elements into a structure from the Materials Project or the Crystallography Open Database and relaxing it with the learned potential PET-OMat"}, "values": {"electron_mass_mₑ": 0.54, "electron_masses_by_direction_mₑ": {"in the ab plane": 0.5, "along c": 0.62}, "electron_density_of_states_mass_mₑ": 0.49, "effective_density_of_conduction_states_at_300_K_per_cm3": 8.7e+18, "distance_to_the_next_conduction_band_of_its_spin_eV": 0.48, "hole_mass_mₑ": 1.6, "hole_masses_by_direction_mₑ": {"in the ab plane": 1.8, "along c": 1.3}, "hole_density_of_states_mass_mₑ": 2.2, "effective_density_of_valence_states_at_300_K_per_cm3": 8.2e+19, "distance_to_the_next_valence_band_of_its_spin_eV": 0.06}, "ground_state": {"method": "r²SCAN+rVV10", "program": "dft", "energy_above_hull_meV_per_atom": 0, "magnetic_order": "antiferromagnetic"}, "notes_on_the_results": {"notes": ["The magnetic cell is twice as large as the crystal's primitive cell. That folds the bands, so the next band can be the same one, brought from another wavevector."]}, "run_times": {"this_property": ["r²SCAN+rVV10 single point with band energies, 5 runs (14 atoms, 108 k-points, spin-polarised): from 58 s (bands at 64 k-points) to 4.7 min (bands at 320 k-points) on 16 vCPUs, summing to 12 min.", "BoltzTraP2, band interpolation and Boltzmann transport (14 atoms, 8 bands, 587 irreducible k-points): 7 s on 4 vCPUs (Intel Xeon).", "Together these used 3.1 vCPU-hours."]}}